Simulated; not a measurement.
{"formula": "C9H13NO3", "space_group": "P2_1", "property": "spin–orbit splittings at the band edges", "method": {"name": "r²SCAN with spin–orbit coupling", "program": "dft", "known_error": "In our tests on 11 semiconductors with no atom heavier than tellurium, r²SCAN's split-off energies were typically 5% under the measured ones (in Carrier and Wei, arXiv:cond-mat/0403409), while its gaps are usually too narrow, and its spin splittings have had only one test against measurement (Sakano et al., arXiv:1205.3005)."}, "notes": ["The bands, and so the gap, were made self-consistent with spin–orbit coupling, with no atom moved.", "Coordinates of k are in the reciprocal axes of the conventional cell.", "The remaining notes are on the crystal's structure and ground state.", "In a crystal of molecules, the gap in r²SCAN+rVV10 was typically 35 to 45% narrower than by G₀W₀ in our tests."], "structure": {"cell": {"a": 7.756, "b": 6.636, "c": 8.572, "beta": 98.31}, "sites": [["C", "2a", 0.0914, 0, 0.4492], ["C", "2a", 0.135, 0.9845, 0.7441], ["C", "2a", 0.1427, 0.9654, 0.3017], ["C", "2a", 0.1876, 0.926, 0.5873], ["C", "2a", 0.2433, 0.1648, 0.8078], ["C", "2a", 0.2973, 0.8543, 0.2964], ["C", "2a", 0.3165, 0.3739, 0.0464], ["C", "2a", 0.3357, 0.8105, 0.5788], ["C", "2a", 0.39, 0.7747, 0.4333], ["H", "2a", -0.0039, 0.0269, 0.7254], ["H", "2a", 0.0266, 0.5864, 0.5455], ["H", "2a", 0.0761, 0.348, 0.9116], ["H", "2a", 0.0836, 0.7164, 0.8338], ["H", "2a", 0.1397, 0.1402, 0.0238], ["H", "2a", 0.2381, 0.2841, 0.7196], ["H", "2a", 0.2649, 0.4287, 0.1502], ["H", "2a", 0.2653, 0.8501, 0.0669], ["H", "2a", 0.3508, 0.5007, 0.9766], ["H", "2a", 0.3787, 0.1184, 0.8391], ["H", "2a", 0.4083, 0.7463, 0.6846], ["H", "2a", 0.4313, 0.2813, 0.082], ["H", "2a", 0.5048, 0.684, 0.4258], ["O", "2a", 0.0504, 0.0294, 0.1672], ["O", "2a", 0.1663, 0.8314, 0.8608], ["O", "2a", 0.357, 0.8249, 0.1562], ["N", "2a", 0.1821, 0.2511, 0.9501]], "relaxed_in": "r²SCAN+rVV10", "starting_structure": "a measured one from the Crystallography Open Database"}, "values": {"r²SCAN_gap_without_the_coupling_eV": 3.81, "r²SCAN_gap_with_the_coupling_eV": 3.81, "valence_top_at": "near k = (0, 0.08, 0.5)", "conduction_bottom_at": "near k = (0.42, 0, 0.08)", "valence_spin_splitting_meV": 0, "valence_spin_splitting_coefficient_α_eV_Å": "under 0.05", "conduction_spin_splitting_meV": 0}, "ground_state": {"method": "r²SCAN+rVV10", "program": "dft", "energy_above_hull_meV_per_atom": 159, "magnetic_order": "none"}, "notes_on_the_results": {"notes": ["Without the coupling, neither edge is a threefold level that lies clear of the other bands, so no split-off energy is given.", "Spins at the valence edge: the band's two branches lie within 1 meV of each other. Near the zone-boundary point k = (0, 0, 0.5) they have no splitting that is linear in k, or one with a coefficient under 0.05 eV Å.", "Spins at the conduction edge: the band's two branches lie within 1 meV of each other. The edge lies 0.085 Å⁻¹ from the zone-boundary point k = (0.5, 0, 0), where time reversal makes them meet, and 1.0 meV lower than the band there. That is more than the splitting, so the edge has been moved by something else, and no linear coefficient describes it."]}, "run_times": {"this_property": ["r²SCAN single point, 2 runs (52 atoms): 9 s (24 k-points) and 15 s (90 k-points) on 16 vCPUs (AMD EPYC).", "r²SCAN single point with band energies, 2 runs (52 atoms, 24 k-points): 20 s (bands at 53 k-points) and 66 s (bands at 75 k-points) on 16 vCPUs.", "r²SCAN+SOC single point with band energies (52 atoms, 24 k-points, with a search for the band edges over many further k-points): 90 s on 16 vCPUs (AMD EPYC).", "Together these used 53 vCPU-minutes."]}}